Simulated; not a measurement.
{"formula": "Bi2Te3", "space_group": "Fmm2", "property": "refractive index and optical absorption", "method": {"name": "r²SCAN with spin–orbit coupling, by independent particles, with the shift that would give HSE06's gap without the coupling, and without excitons, local fields or phonons", "program": "dft", "known_error": "In our tests it missed 15 measured gaps of compounds of Tl, Pb or Bi by 0.4 eV on average, mostly too low, and eight refractive indices were 4% too high."}, "notes": ["Each transition is smeared by 0.1 eV, which limits how well an onset is placed.", "The remaining notes are on the crystal's structure and ground state.", "The ground state's two gaps alone don't show whether spin–orbit coupling has inverted the bands.", "Without spin–orbit coupling, the gap in r²SCAN+rVV10 of a compound of Pb, Bi or Po can be far wider than the real one, as it is in PbTe and Bi₂Te₃.", "With spin–orbit coupling a gap in r²SCAN+rVV10 is usually too narrow, unless the bands are inverted, so it needn't be nearer the real one than the gap without."], "caution": "Some of these results are doubtful; see the notes after them.", "values": {"refractive_index_at_long_wavelengths": 5.47, "electronic_permittivity": 29.9, "refractive_index_at_589_nm": 4.36, "refractive_index_at_589_nm_by_polarisation": {"along a": 3.85, "along b": 4.99, "along c": 4.18}, "birefringence_at_long_wavelengths": 0.878, "birefringence_at_589_nm": 1.144, "abbe_number": null, "onset_of_direct_absorption_at_1_per_μm_eV": 0.29, "onset_above_band_gap_eV": 0.02, "onset_of_direct_absorption_at_10_per_μm_eV": 1.01, "direct_absorption_at_589_nm_per_μm": 76, "efficiency_of_an_ideal_solar_cell_0.5_μm_thick_by_direct_absorption_percent": 3.5}, "measured": ["Measured on Bi2Te3 (R-3m): electronic permittivity 50 (along c).", "Measured on Bi2Te3 (R-3m): electronic permittivity 85 (in the basal plane).", "Measured on Bi2Te3 (R-3m): electronic permittivity 50 (single crystal, along c, infrared optics).", "Measured on Bi2Te3 (R-3m): refractive index 9.2 (single crystal, at 11000 nm, 118 K, infrared).", "Measured on Bi2Te3 (phase not stated): refractive index 9.2 (single crystal, in the basal plane, over 8-14 um wavelength).", "Measured on Bi2Te3 (R-3m): refractive index 9.2."], "structure": {"cell": {"a": 4.393, "b": 21.723, "c": 7.517}, "sites": [["Bi", "8c", 0, 0.0962, 0], ["Te", "4a", 0, 0, 0.3337], ["Te", "8c", 0, 0.1754, 0.6642]], "relaxed_in": "r²SCAN+rVV10", "starting_structure": "a calculated one from the Alexandria database"}, "ground_state": {"method": "r²SCAN+rVV10", "program": "dft", "energy_above_hull_meV_per_atom": 16, "magnetic_order": "none"}, "notes_on_the_results": {"notes": ["Every transition is moved up by 0.12 eV, which without the coupling would make the least direct gap 0.79 eV, as in HSE06. The coupling narrows r²SCAN's least direct gap by 0.51 eV, to 0.17 eV, which the shift makes 0.29 eV. It narrows r²SCAN's band gap by 0.53 eV, and the same change turns the 0.79 eV in HSE06 into 0.26 eV.", "Some polarisation reaches 1 per μm at 0.29 eV, and at 0.43 eV all of them do, a spread of 0.14 eV. By axis, it is first reached at 0.29 eV along a, 0.43 eV along b and 0.30 eV along c.", "Up to 7 eV, the mean ε₂, smoothed, has a peak of 33 at 1.8 eV.", "Light of 589 nm lies above the direct gap, so the index there is the real part of a complex one, which we haven't tested and which can change fast with the wavelength. The mean index doesn't rise from 656 nm to 486, where it is 4.99 and 3.34, so it has no Abbe number.", "Sunlight (AM1.5G) offers 69.0 mA/cm² above the band gap of 0.26 eV, of which a film 500 nm thick on a mirror, with no reflection at its front, absorbs 68.5. With only the radiative loss of a perfect absorber with that gap, a film's efficiency would be 3.5%.", "Without the coupling, by the same functional and shift, absorption would reach 1 per μm at 1.20 eV, which is 0.41 eV above its band gap of 0.79 eV; the spread between polarisations would be 0.26 eV; at 589 nm the absorption would be 54 per μm and the index 6.44; a film's efficiency would be 19.5%.", "Local fields would lower the index and the absorption most for light polarised perpendicular to its layers. In our tests on four layered semiconductors, that index less the one within the layers was 0.2 to 0.6 too high, so a large birefringence may be half the real one, and a small one many times too small or of the wrong sign. The coupling could be strong enough here to have inverted the bands, which this crystal's symmetry wouldn't show. If it has, this isn't an ordinary insulator's spectrum.", "The remaining notes are on the crystal's structure and ground state.", "The crystal's relaxation moved far from the starting structure.", "The crystal's relaxation began in space group C2 with 5 atoms in the primitive cell, and ended within 0.03 Å of the higher symmetry of space group Fmm2.", "The crystal lies 16 meV per atom above another structure of this formula, a measured one (COD 9012064) in space group R-3m."]}, "run_times": {"this_property": ["r²SCAN single point, 2 runs (5 atoms): 8 s (54 k-points) and 19 s (243 k-points) on 4 vCPUs (AMD EPYC).", "r²SCAN single point with band energies (5 atoms, 147 k-points, bands at 220 k-points): 15 s on 16 vCPUs (AMD EPYC).", "r²SCAN single point with band energies (5 atoms, 147 k-points, bands at 5 k-points): 10 s on 4 vCPUs (AMD EPYC).", "HSE06 single point with band energies (5 atoms, 108 k-points, bands at 9 k-points): 44 s on 16 vCPUs (AMD EPYC).", "r²SCAN+SOC single point with band energies (5 atoms, 80 k-points, with a search for the band edges over many further k-points): 15 s on 16 vCPUs (AMD EPYC).", "r²SCAN+SOC ground state and band symmetries (5 atoms, 6×6×6 k-mesh): 36 s on 16 vCPUs (AMD EPYC).", "r²SCAN+SOC single point with independent-particle optics (5 atoms, 360 k-points, 2,880-point k-mesh for the optics, 64 empty bands): 20 min on 16 vCPUs (AMD EPYC).", "r²SCAN single point with independent-particle optics (5 atoms, 360 k-points, 2,880-point k-mesh for the optics, 32 empty bands): 3.0 min on 16 vCPUs (AMD EPYC).", "r²SCAN single point with independent-particle optics (5 atoms, 192 k-points, 32 empty bands): 5.6 min on 4 vCPUs (AMD EPYC).", "Together these used 7.0 vCPU-hours."]}}